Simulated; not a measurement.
{"material": "amorphous SiO₂/largely crystalline HfO₂ with an oxide layer of Bi, at 10.9×10¹⁴ cations/cm²", "family": "thinner and thicker dipole layers between amorphous silica and largely crystalline hafnia", "design": {"dopant": "Bi", "codopant": null, "share": 50, "cations": 12}, "added_cations_1e14_per_cm2": {"Bi": 10.88}, "method": "Learned potentials made this structure. NEP89 quenched the two films, and PET-MAD relaxed them, and then, with every mass set to 25 u, melted the middle of the stack at 5000 K, held it at 3200 K for 4.5 ps, cooled it to 1400 K in 9 ps and then to 100 K, and relaxed it. r²SCAN at 500 eV (PAW, Γ point, dipole correction) then relaxed it for up to 12 steps, towards 0.12 eV/Å. Atoms tagged 0 stayed where the potentials put them, and those tagged 2 moved as one body. The undoped stacks' and crystalline oxides' values were calculated beforehand in the DFT code, with the same PAW files. A threshold shift is the vacuum step of a blank, which is the same stack with a layer of HfO₂, less this stack's. The blank's layer has as many cations as this one. What HSE06 adds to the blank is taken from a blank with eight. No cell was tested for whether bonds still join the silica to the hafnia.", "check_against_measurements": "At this dose the method failed its check. With La, Al and Y, mean shifts from the blank were 0.37 V off, where predicting no shift gives 0.29, though the three came out in the measured order. From the stack with no layer, which wasn't the check's zero, they were 0.20 V off. The measured values were interpolated or scaled from other doses, and the other elements and quantities are unchecked at this one. No measured shift was compared for Bi.", "limits": "There is no silicon channel, gate metal or fixed charge, and the layer was put at the interface by hand. The potentials have no explicit long-range electrostatics. PET-MAD's energies favour large dipoles more than r²SCAN's do, so it probably exaggerates differences between layers. The slab's free faces can set its gap. The melt's height is fixed by an assumed volume for each oxide, which the added thickness mostly repeats.", "note": "This is one small glass. Its step scatters from glass to glass by 0.6 to 1.2 V, depending on the layer, so only the mean of many is a prediction. A state's shares are as the DFT code divides it among the atoms, and another division would give other shares.", "zero_of_the_shifts": "The blank only adds HfO₂ to HfO₂, which should shift nothing, yet its vacuum step lies 0.41 ± 0.05 V from that of the stack with no layer, for an unknown cause. So the zero of these shifts is unsure by about that much, and those from the blank were mostly more negative than the measured ones.", "threshold_shift_of_all_cells_V": {"mean": -0.987, "standard_error": 0.062, "cells": 127, "mean_from_the_stack_with_no_layer": -0.577}, "r2SCAN": {"vacuum_step_hafnia_less_silica_eV": 0.317, "slab_gap_eV": 3.148, "highest_filled_state_shares": {"Si": 0.0, "O": 0.77, "Hf": 0.02, "Bi": 0.2}, "lowest_empty_state_shares": {"Si": 0.06, "O": 0.47, "Hf": 0.0, "Bi": 0.47}, "threshold_shift_V": -2.16, "largest_force_left_eV_per_angstrom": 0.392, "dopants": {"Bi": {"effective_coordination_number": 3.79, "oxygen_bond_angstrom": 2.2, "share_of_its_oxygens_on_Si": 0.38, "share_of_its_oxygens_on_Hf": 0.47}}, "Si_O_Si_bridges": 40, "oxygens_on_one_Si": 15, "O_O_bonds": 0}, "structure_from_the_learned_potentials": {"cell_angstrom": [10.5, 10.5, 31.0], "elements": "Si O O O O Si O Si O O O O O O O O Si O O O O Si Si O Si Si Si Si O O O O O O O O O Si O O O Si Si O O O Si O Si Si Si Si O O Si O O O O O O O Si Si O O Si Si O Si O O Hf O O O Hf O O Hf O Hf Hf Hf O O O Hf Hf Hf O O O O O O O O O O O Hf O Hf Hf O O O Hf Hf O Hf O Hf O O O O O Hf Hf O O O O O Hf O O O O Hf Hf O Hf O O O O O O O Hf Hf Bi O O O Bi Bi O O Bi Bi Bi O Bi O Bi O O O Bi O Bi O O Bi Bi O O O O O", "tags": "111110011001101000000000011101110111111111001001100110110110101100000001212111111121211212121212122122221121111111212222212221112212211122221222111111111111111111111111111111", "positions_angstrom": [[0.531, 6.591, 12.633], [8.082, 3.421, 12.137], [9.032, 9.612, 10.23], [3.647, 6.72, 10.463], [4.188, 10.409, 10.346], [8.188, 0.898, 6.705], [1.486, 5.811, 5.056], [2.774, 0.195, 11.106], [9.741, 5.613, 12.799], [5.612, 6.841, 7.052], [10.018, 4.666, 8.315], [7.798, 1.275, 10.832], [2.206, 6.102, 18.48], [2.063, 1.444, 7.676], [8.002, 7.695, 11.522], [3.98, 1.221, 5.727], [5.26, 0.381, 6.298], [0.76, 6.857, 7.371], [5.217, 0.581, 7.898], [10.128, 4.132, 5.809], [8.543, 2.496, 7.031], [6.962, 6.324, 7.851], [1.515, 7.2, 5.965], [6.756, 0.891, 5.893], [4.861, 9.972, 9.007], [2.647, 5.546, 10.818], [9.327, 0.871, 10.546], [5.149, 1.95, 14.213], [9.312, 0.175, 5.73], [5.579, 2.627, 11.113], [9.322, 9.567, 12.991], [1.84, 5.778, 12.195], [3.102, 7.544, 6.179], [0.131, 7.762, 11.54], [0.934, 8.303, 16.344], [2.561, 9.706, 12.307], [6.319, 9.391, 9.591], [10.132, 0.48, 13.396], [1.672, 0.023, 9.89], [10.125, 1.406, 9.234], [6.49, 5.8, 9.326], [0.871, 6.862, 15.604], [1.259, 4.335, 5.769], [4.125, 8.691, 8.314], [1.487, 5.524, 9.679], [7.865, 5.227, 6.985], [2.407, 1.551, 6.046], [3.916, 7.565, 17.021], [3.206, 6.09, 17.214], [0.943, 5.465, 8.192], [9.067, 4.085, 7.064], [7.793, 9.172, 8.994], [4.286, 3.05, 13.342], [0.387, 9.993, 7.595], [9.267, 8.617, 11.679], [5.459, 2.514, 15.72], [1.448, 0.438, 5.35], [6.544, 1.7, 13.34], [9.978, 6.045, 15.916], [7.754, 7.709, 8.284], [10.282, 1.041, 11.826], [8.077, 10.421, 8.05], [6.978, 2.281, 11.89], [4.074, 2.9, 11.732], [0.643, 8.482, 5.412], [5.111, 9.277, 5.973], [0.287, 9.986, 5.972], [4.492, 8.036, 6.857], [2.027, 2.975, 5.312], [0.948, 0.635, 8.596], [1.867, 4.512, 7.272], [3.488, 4.19, 10.98], [8.34, 9.644, 24.406], [8.607, 2.709, 22.312], [4.459, 9.638, 25.892], [4.39, 4.945, 17.304], [9.702, 0.934, 21.835], [0.583, 2.401, 21.616], [3.1, 0.852, 20.335], [2.12, 6.121, 20.531], [5.871, 2.583, 21.891], [4.775, 7.849, 21.792], [0.505, 0.883, 25.503], [2.134, 9.515, 20.556], [7.225, 0.896, 24.122], [8.592, 6.067, 22.244], [5.921, 6.142, 22.14], [5.757, 0.89, 25.516], [7.302, 6.078, 20.605], [3.097, 6.129, 24.412], [8.557, 9.602, 22.195], [1.65, 9.631, 25.93], [3.326, 9.627, 22.295], [4.459, 6.132, 25.893], [3.372, 6.144, 22.249], [1.652, 6.128, 25.93], [3.35, 2.643, 22.252], [6.905, 6.144, 25.944], [1.654, 2.629, 25.929], [8.734, 7.622, 20.194], [4.509, 4.388, 23.928], [0.507, 7.881, 25.507], [4.506, 0.886, 23.931], [0.506, 4.381, 25.506], [2.162, 2.821, 20.399], [3.418, 4.404, 20.343], [4.462, 2.64, 25.885], [7.296, 8.462, 15.591], [7.098, 2.656, 20.197], [9.974, 7.834, 21.774], [0.604, 6.113, 22.043], [4.628, 0.906, 21.755], [6.07, 7.637, 20.107], [9.973, 4.332, 21.769], [9.752, 0.895, 23.919], [1.102, 10.0, 18.769], [9.757, 7.889, 23.923], [4.51, 7.88, 23.934], [9.71, 9.644, 25.877], [5.756, 4.391, 25.518], [8.343, 6.144, 24.411], [0.534, 9.82, 21.727], [7.228, 7.892, 24.126], [6.905, 2.642, 25.938], [6.902, 9.642, 25.935], [8.666, 4.326, 20.173], [4.781, 4.383, 21.836], [5.802, 9.662, 21.852], [1.979, 0.881, 24.115], [9.711, 6.139, 25.885], [5.785, 0.997, 19.962], [8.341, 2.645, 24.407], [3.095, 9.632, 24.413], [9.695, 3.186, 16.898], [6.246, 4.31, 16.791], [5.883, 10.154, 17.318], [9.754, 4.392, 23.922], [1.983, 7.879, 24.122], [7.227, 4.398, 24.127], [1.979, 4.38, 24.116], [7.701, 4.323, 15.174], [9.713, 2.64, 25.879], [5.758, 7.888, 25.52], [3.095, 2.632, 24.408], [0.997, 1.066, 17.23], [0.869, 7.303, 14.028], [4.467, 0.508, 14.215], [0.851, 4.456, 20.222], [10.285, 8.404, 18.158], [5.967, 7.715, 17.326], [8.936, 9.971, 17.607], [2.173, 5.928, 15.914], [9.609, 3.548, 14.801], [9.663, 4.936, 18.079], [2.799, 9.752, 14.548], [6.106, 4.482, 20.263], [7.638, 10.482, 16.066], [6.521, 5.682, 12.271], [5.624, 7.13, 10.961], [0.983, 0.362, 14.235], [2.893, 0.531, 16.475], [2.951, 1.765, 11.477], [7.265, 9.66, 20.249], [0.884, 7.816, 20.256], [7.649, 6.49, 14.481], [6.018, 6.164, 15.71], [7.545, 5.492, 17.937], [8.322, 5.26, 11.161], [4.686, 1.359, 17.749], [1.903, 2.417, 18.488], [6.588, 2.819, 18.176], [3.387, 7.92, 20.329], [9.177, 1.434, 14.28], [8.563, 1.162, 20.211]]}, "structure_after_r2SCAN": {"cell_angstrom": [10.5, 10.5, 31.0], "elements": "Si O O O O Si O Si O O O O O O O O Si O O O O Si Si O Si Si Si Si O O O O O O O O O Si O O O Si Si O O O Si O Si Si Si Si O O Si O O O O O O O Si Si O O Si Si O Si O O Hf O O O Hf O O Hf O Hf Hf Hf O O O Hf Hf Hf O O O O O O O O O O O Hf O Hf Hf O O O Hf Hf O Hf O Hf O O O O O Hf Hf O O O O O Hf O O O O Hf Hf O Hf O O O O O O O Hf Hf Bi O O O Bi Bi O O Bi Bi Bi O Bi O Bi O O O Bi O Bi O O Bi Bi O O O O O", "tags": "111110011001101000000000011101110111111111001001100110110110101100000001212111111121211212121212122122221121111111212222212221112212211122221222111111111111111111111111111111", "positions_angstrom": [[0.39, 6.343, 12.536], [7.794, 3.233, 12.384], [9.011, 9.515, 10.186], [3.644, 6.615, 10.524], [4.16, 10.317, 10.362], [8.188, 0.898, 6.705], [1.486, 5.811, 5.056], [2.699, 0.045, 11.061], [9.625, 5.342, 12.543], [5.612, 6.841, 7.052], [10.018, 4.666, 8.315], [7.788, 1.216, 10.804], [1.537, 5.243, 18.277], [2.063, 1.444, 7.676], [8.024, 7.385, 11.103], [3.98, 1.221, 5.727], [5.26, 0.381, 6.298], [0.76, 6.857, 7.371], [5.217, 0.581, 7.898], [10.128, 4.132, 5.809], [8.543, 2.496, 7.031], [6.962, 6.324, 7.851], [1.515, 7.2, 5.965], [6.756, 0.891, 5.893], [4.861, 9.972, 9.007], [2.633, 5.442, 10.838], [9.302, 0.742, 10.561], [4.914, 1.496, 14.088], [9.312, 0.175, 5.73], [5.478, 2.434, 11.07], [9.052, 9.237, 12.859], [1.78, 5.625, 12.191], [3.102, 7.544, 6.179], [0.105, 7.58, 11.474], [0.498, 7.669, 16.419], [2.386, 9.515, 12.192], [6.316, 9.4, 9.576], [9.911, 0.072, 13.385], [1.655, -0.108, 9.808], [10.132, 1.365, 9.297], [6.436, 5.775, 9.278], [0.451, 6.335, 15.511], [1.259, 4.335, 5.769], [4.125, 8.691, 8.314], [1.509, 5.49, 9.661], [7.865, 5.227, 6.985], [2.407, 1.551, 6.046], [3.454, 6.746, 17.134], [2.661, 5.314, 17.105], [0.943, 5.465, 8.192], [9.067, 4.085, 7.064], [7.779, 9.157, 8.979], [4.165, 2.728, 13.293], [0.387, 9.993, 7.595], [9.196, 8.35, 11.519], [5.162, 1.943, 15.62], [1.448, 0.438, 5.35], [6.317, 1.229, 13.219], [9.544, 5.525, 15.715], [7.754, 7.709, 8.284], [10.194, 0.772, 11.886], [8.077, 10.421, 8.05], [6.828, 2.034, 11.912], [3.968, 2.722, 11.679], [0.643, 8.482, 5.412], [5.111, 9.277, 5.973], [0.287, 9.986, 5.972], [4.492, 8.036, 6.857], [2.027, 2.975, 5.312], [0.948, 0.635, 8.596], [1.867, 4.512, 7.272], [3.435, 4.057, 10.975], [7.573, 8.869, 24.224], [7.842, 1.956, 22.081], [3.692, 8.862, 25.711], [3.786, 4.123, 17.107], [9.021, 0.162, 21.668], [-0.162, 1.679, 21.396], [2.381, 0.082, 20.212], [1.432, 5.402, 20.335], [5.138, 1.805, 21.809], [4.019, 7.087, 21.63], [-0.262, 0.108, 25.322], [1.408, 8.764, 20.371], [6.458, 0.12, 23.941], [7.86, 5.266, 22.044], [5.17, 5.4, 21.944], [4.989, 0.115, 25.335], [6.536, 5.333, 20.354], [2.33, 5.353, 24.23], [7.83, 8.838, 22.023], [0.883, 8.855, 25.749], [2.582, 8.831, 22.113], [3.692, 5.357, 25.712], [2.629, 5.406, 22.073], [0.884, 5.352, 25.749], [2.61, 1.873, 22.073], [6.137, 5.369, 25.763], [0.887, 1.854, 25.748], [7.986, 6.873, 20.047], [3.742, 3.613, 23.747], [-0.26, 7.106, 25.326], [3.738, 0.11, 23.75], [-0.261, 3.605, 25.325], [1.482, 2.034, 20.219], [2.663, 3.658, 20.216], [3.695, 1.865, 25.704], [7.088, 7.778, 15.486], [6.465, 1.892, 20.164], [9.235, 7.057, 21.581], [-0.108, 5.318, 21.805], [3.904, 0.153, 21.611], [5.295, 6.904, 19.916], [9.226, 3.583, 21.618], [8.985, 0.12, 23.738], [0.415, 9.39, 18.624], [8.989, 7.114, 23.742], [3.742, 7.105, 23.752], [8.942, 8.869, 25.696], [4.989, 3.615, 25.337], [7.575, 5.369, 24.23], [-0.196, 9.05, 21.536], [6.46, 7.117, 23.945], [6.138, 1.866, 25.757], [6.135, 8.866, 25.754], [7.992, 3.576, 19.955], [4.053, 3.619, 21.689], [5.072, 8.904, 21.692], [1.211, 0.105, 23.934], [8.944, 5.363, 25.703], [5.105, 0.29, 19.818], [7.573, 1.87, 24.226], [2.328, 8.856, 24.232], [9.596, 2.604, 16.928], [5.74, 3.691, 16.798], [5.504, 9.607, 17.074], [8.987, 3.617, 23.741], [1.216, 7.104, 23.94], [6.46, 3.622, 23.946], [1.212, 3.605, 23.935], [7.425, 3.701, 15.468], [8.946, 1.865, 25.698], [4.991, 7.112, 25.339], [2.328, 1.857, 24.227], [0.56, 0.397, 16.971], [0.545, 6.974, 14.003], [4.189, 0.078, 14.024], [0.077, 3.703, 19.91], [9.555, 7.914, 17.921], [5.512, 6.989, 17.33], [8.669, 9.646, 17.092], [1.72, 5.336, 15.724], [9.325, 3.092, 14.879], [9.26, 4.237, 18.184], [2.597, 9.238, 14.4], [5.395, 3.657, 20.166], [7.158, 9.881, 15.722], [6.358, 5.51, 12.103], [5.624, 7.082, 10.947], [0.738, -0.208, 14.208], [2.556, -0.184, 16.332], [2.807, 1.634, 11.38], [6.538, 8.909, 20.124], [0.128, 7.063, 20.018], [7.347, 5.864, 14.534], [5.602, 5.537, 15.64], [6.61, 5.057, 18.112], [8.131, 4.897, 11.08], [4.261, 0.732, 17.584], [1.448, 1.678, 18.322], [6.157, 2.169, 18.106], [2.635, 7.149, 20.141], [8.948, 0.969, 14.299], [7.892, 0.342, 20.046]]}, "run_times": ["melt and quench of 2 cells with the learned potential PET-MAD, 64 runs (174 atoms): 2,103 to 5,799 s each on 4 vCPUs (AMD EPYC, Intel Xeon).", "r²SCAN relaxation, 127 runs (174 atoms): 125 to 728 s each on 16 vCPUs (AMD EPYC, Intel Xeon).", "HSE06 single point, 4 runs (174 atoms): 515 to 901 s each on 16 vCPUs (AMD EPYC)."]}